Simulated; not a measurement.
{"formula": "GaAl2Sb3", "space_group": "Cc", "property": "point defect", "of": {"defect": "Si on Ga's site"}, "method": {"name": "r²SCAN+rVV10 supercell at one k-point, searched from several starting structures in PBEsol, corrected for its size, and set against HSE06's band edges", "program": "VASP 6.6.1, with our DFT code for the band edges and the permittivity, and pydefect 0.10.1 for the correction", "known_error": "Twenty donors' levels were 0.15 eV from measured ones on average, but the seven deeper than 0.1 eV were 0.4 off and the worst 1.4; formation energies were 0.5 eV off for Schottky and Frenkel pairs, nearly all in halides, and a like calculation of neutral oxygen vacancies was 0.8 eV off."}, "notes": ["Charges from +1 to −1 were calculated, in a supercell of 48 atoms whose images lie 11.5 Å apart. There, at one mean-value k-point, away from Γ, VASP relaxed nine defect structures with PBEsol, and then, with r²SCAN+rVV10, the best at each charge that the defect held. A relaxation stops, often at its first step in the second functional, once it is predicted to gain under 4 meV more in the first or 8 meV in the second, and that gain is counted. One that runs out of steps may have up to 50 meV left. The size correction (after Kumagai and Oba) uses a static permittivity of 12.7 to 12.8 by axis.", "Only the nearest neighbours are listed, so longer bonds may be left out.", "The remaining notes are on the crystal's structure and ground state.", "The gap in r²SCAN+rVV10 is typically 20 to 30% too narrow, by our tests.", "With spin–orbit coupling a gap in r²SCAN+rVV10 is usually too narrow, so it needn't be nearer the real one than the gap without."], "values": {"host_band_gap_eV": 1.58, "stable_charges": null, "transition_levels": [{"charges": "+1/-1", "above_valence_band_eV": null, "below_conduction_band_eV": null}], "formation_energy_with_fermi_level_at_valence_band_top_eV": {"+1": 0.16, "0": 1.64, "-1": 2.85}, "formation_energy_with_fermi_level_in_mid_gap_eV": 0.95, "growth_for_these_energies": {"favours_the_defect": "most", "chemical_potentials_from_elements_at_0_K_eV": {"Si": 0.0, "Ga": -0.41}, "in_equilibrium_with": ["elemental Sb", "elemental Si", "solid AlSb from the Materials Project"]}, "capture_of_a_carrier": {"charge_before": -1, "captures": "hole", "zero_phonon_line_eV": 1.21, "relaxation_energy_eV": null, "mean_phonon_energy_meV": null, "huang_rhys_factor": null, "classical_barrier_to_nonradiative_capture_eV": null, "emission_peak_if_radiative_eV": null, "emission_width_at_300_K_eV": null}}, "structure": {"cell": {"a": 7.518, "b": 13.024, "c": 7.519, "beta": 109.38}, "sites": [["Ga", "4a", 0, 0.0828, 0], ["Al", "4a", -0.0003, 0.2496, 0.5], ["Al", "4a", 0.0005, 0.4165, 1.0003], ["Sb", "4a", 0.1244, 0.0826, 0.3736], ["Sb", "4a", 0.1244, 0.2489, 0.8752], ["Sb", "4a", 0.1266, 0.4166, 0.3756]], "relaxed_in": "r²SCAN+rVV10", "starting_structure": "a calculated one from the Alexandria database"}, "ground_state": {"method": "r²SCAN+rVV10", "program": "our DFT code", "energy_above_hull_meV_per_atom": 3, "magnetic_order": "none"}, "notes_on_the_results": {"notes": ["Aligned by the mean electrostatic potential, HSE06's valence-band top lies 0.18 eV below r²SCAN+rVV10's, and its conduction-band bottom 0.15 eV above r²SCAN+rVV10's, whose gap is 1.25 eV with the supercell's settings. These values leave out spin–orbit coupling, which narrows the ground state's gap by 0.21 eV. Unless it is said below, a deep level stays put while those edges move, so its depth changes by that edge's shift.", "At a charge of +1, it has 4 Sb at 2.61 Å, where Ga had 4 Sb at 2.65 Å. At a charge of −1, it has 3 Sb at 2.65 Å and 3 Al at 3.03 to 3.14 Å, where Ga had 4 Sb at 2.65 Å (of which 1 Sb is now 4.05 Å away), and lies 1.7 Å off the site.", "These energies put the crystal 3 meV per atom above its competing phases of other formulas, which is within the functional's error, so it is taken as level with them, which narrows the chemical potentials' range or fixes them.", "At a charge of −1 the defect can capture a hole from the valence-band top, which frees 1.21 eV. The energy that the atoms then give to phonons is uncertain, since before they move the captured carrier may lie partly in a band, so it isn't given, and nor is what follows from it. Any error in HSE06's gap passes into these energies. This capture is at the level (0/−1), 1.21 eV above the valence-band top and 0.37 eV below the conduction-band bottom. That isn't among the levels above, since the state at a charge of 0 misses being stable by 0.13 eV where it comes nearest. In that state, with one unpaired electron and 47% of the atoms' spin on one Si and one Sb, it has 4 Sb at 2.64 to 2.69 Å, where Ga had 4 Sb at 2.65 Å.", "This method gives each carrier all of its band edge's move from r²SCAN to HSE06, or none of it, though a carrier may really take a part. Carriers in a wide orbital are given all of it, which raises the calculated state by 0.1 eV at a charge of 0, and may be too much. That leaves the list of stable charges and the level (+1/−1) unsettled.", "These numbers aren't settled, and are only for information. The charges that came out stable are +1 and −1. Counted from the valence-band top, the runs put the level (+1/−1) at 1.34 eV."]}, "run_times": {"this_property": ["Our DFT code, r²SCAN single point, 2 runs (12 atoms): 10 s (3×3×3 k-mesh) and 43 s (5×5×5 k-mesh) on 4 vCPUs.", "Our DFT code, r²SCAN single point with band energies (12 atoms, 3×3×3 k-mesh, bands at 76 k-points): 12 s on 16 vCPUs (Intel Xeon).", "Our DFT code, r²SCAN single point with band energies, 4 runs (12 atoms): from 11 s (3×3×3 k-mesh, bands at 9 k-points) to 20 s (4×4×4 k-mesh, bands at 4 k-points) on 4 vCPUs (AMD EPYC), summing to 67 s.", "Our DFT code, HSE06 single point with band energies (12 atoms, 36 k-points, bands at 2 k-points): 2.2 min on 16 vCPUs (AMD EPYC).", "Our DFT code, r²SCAN DFPT Γ-point phonons, permittivity and Born charges with their ground state (12 atoms, 4×4×4 k-mesh, 6×6×6 k-mesh for the density and further k-points of its own for the field's response): 4.3 min on 16 vCPUs (AMD EPYC).", "pydefect, finite-size charge corrections, 9 runs: 1 to 4 s each on 4 vCPUs, summing to 19 s.", "Its runs, timed or not, include those on the perfect crystal, and any on an element, but not those behind its hull of competing phases."]}}